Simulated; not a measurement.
{"formula": "MnNi3Ga2", "space_group": "P4/mmm", "property": "relaxed structure and formation energy", "method": {"name": "r²SCAN", "program": "dft", "known_error": "On magnetic metals in our tests, it missed measured formation enthalpies by 0.08 eV per atom and volumes by 2% on average. Its competing phases and elements may have used any of our builds. Put on one zero, their energies agreed within 0.13 meV per atom in nine of ten, but about one magnetic run in fifty ended in another state."}, "notes": ["A learned potential took the relaxation's first steps, and DFT finished it. No distortion of lower symmetry was looked for, except any that an order of spins or orbitals brings, so the crystal may be unstable against one.", "The hull is built from a list of measured and predicted phases of these elements, in the same method. Most of those were relaxed by a learned potential and then loosely by DFT, which in a few left the potential's cell as it was.", "In our tests the cohesive energies of 22 transition metals missed by 0.4 eV per atom on average, and a compound carries its elements' errors in proportion.", "The states at the Fermi level are averaged over about 0.1 eV.", "A label such as Ni1 counts that element's sites, in the structure's order.", "The formation energy is relative to antiferromagnetic δ-Mn (lower in r²SCAN than its usual form), ferromagnetic fcc Ni and α-Ga.", "r²SCAN can give a metal moments that are too large, or that the real one lacks, and can choose the wrong order."], "caution": "Some of these results are doubtful; see the notes after them.", "values": {"formation_energy_eV_per_atom": -0.338, "energy_above_hull_meV_per_atom": 56, "cohesive_energy_eV_per_atom": 4.15, "band_gap_eV": 0.0, "states_at_fermi_level_per_eV_per_atom": 0.47, "unenhanced_sommerfeld_coefficient_mJ_per_K2_per_mol_of_atoms": 1.11, "density_g_per_cm3": 8.5, "volume_Å3_per_atom": 12.06, "magnetic_order": "antiferromagnetic", "kind_of_order_is_decided_in_this_method": false, "net_moment_μB_per_formula_unit": 0.0, "dimensions_of_bonding": 3, "is_polar": false, "nearest_neighbours_Å": {"Ni–Ga": 2.47, "Mn–Ni": 2.53}, "neighbours": {"Mn": "8 Ni at 2.53 Å, 2 Ga at 2.79 Å and 4 Mn at 2.94 Å", "Ni1": "8 Ga at 2.51 Å and 6 Ni (2 at 2.76 and 4 at 2.94 Å)", "Ni2": "4 Ga at 2.47 Å, 4 Mn at 2.53 Å and 6 Ni (1 at 2.76, 1 at 2.89 and 4 at 2.94 Å)", "Ga": "8 Ni (4 at 2.47 and 4 at 2.51 Å), 1 Mn at 2.79 Å and 1 Ga at 2.82 Å"}, "lowest_mixture_of_other_formulas": [{"formula": "Ni2MnGa", "space_group": "I4/mmm", "share_of_atoms": 0.667, "formation_energy_eV_per_atom": -0.391, "structure_is_from": "the Materials Project"}, {"formula": "NiGa", "space_group": "P6/mmm", "share_of_atoms": 0.333, "formation_energy_eV_per_atom": -0.402, "structure_is_by_analogy": true}], "energy_above_that_mixture_meV_per_atom": 56}, "structure": {"cell": {"a": 2.935, "c": 8.4}, "sites": [["Mn", "1a", 0, 0, 0], ["Ni", "1d", 0.5, 0.5, 0.5], ["Ni", "2h", 0.5, 0.5, 0.1718], ["Ga", "2g", 0, 0, 0.3321]], "relaxed_in": "r²SCAN", "before_relaxation": {"source": "a calculated one from the Alexandria database", "space_group": "P4/mmm", "cell": {"a": 2.97, "c": 8.425}, "sites": [["Mn", "1a", 0, 0, 0], ["Ni", "1d", 0.5, 0.5, 0.5], ["Ni", "2h", 0.5, 0.5, 0.1683], ["Ga", "2g", 0, 0, 0.3307]]}}, "notes_on_the_results": {"notes": ["Another structure of this formula, one from Alexandria in space group P-3m1, lies 33 meV per atom below the crystal. That structure has a formation energy of −0.371 eV per atom and 12.0 Å³ per atom, and is listed with 6 atoms in its primitive cell. On its own mesh of k-points, that structure's gap is zero in r²SCAN.", "The NiGa in the mixture lies 41 meV per atom below a measured form, which is in space group Pm-3m (COD 1523760).", "The magnetic order is undecided, since the lowest states are too close to rank with confidence."]}, "run_times": {"relaxation_and_ground_state": ["The learned potential PET-OMat, first guess at the structure, which DFT may not use (6 atoms): 8 s on 4 vCPUs (Intel Xeon).", "r²SCAN single point, 11 runs (spin-polarised): from 8 s (6 atoms, 128 k-points) to 21 s (12 atoms, 392 k-points, light settings) on 4 vCPUs (Intel Xeon), summing to 2.7 min.", "r²SCAN single point, 5 runs (spin-polarised): from 6 s (12 atoms, 300 k-points, light settings) to 86 s (24 atoms, 192 k-points, light settings) on 16 vCPUs, summing to 2.5 min.", "r²SCAN relaxation (6 atoms, 486 k-points, spin-polarised, 7 steps): 48 s on 4 vCPUs (Intel Xeon).", "r²SCAN relaxation, 4 runs (12 atoms, spin-polarised): from 13 s (324 k-points, 5 steps) to 45 s (576 k-points, 4 steps) on 16 vCPUs, summing to 2.0 min.", "r²SCAN single point with band energies (12 atoms, 576 k-points, bands at 169 k-points, spin-polarised): 37 s on 16 vCPUs (Intel Xeon).", "Together these used 97 vCPU-minutes."]}}